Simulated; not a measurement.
{"formula": "LaGa2Al2", "space_group": "P4/nmm", "property": "optical response and colour of a metal", "method": {"name": "r²SCAN", "program": "dft", "known_error": "In our tests on 21 metals, its reflectance near 633 nm missed the measured one by 4 percentage points in the median, but by 19 to 28 in copper, TiN and AuAl₂, and in an earlier test by 38 in VN."}, "notes": ["The spectrum is that of independent particles, without local fields or spin–orbit coupling. The free electrons' damping isn't calculated, but taken as 0.1 eV. The transitions between bands are smeared by 0.1 eV, and their lifetimes, which would smooth peaks and dips, are left out.", "A reflectance is a flat surface's at normal incidence, and the colour is that of its mirror reflection in daylight. They and ε are means over polarisations. The film is free-standing and has that mean ε, and the sunlight is AM1.5G. The sphere is far smaller than the wavelength, and a value for a range is a mean over photon energy. The dip is the lowest clear local minimum from 390 to 750 nm, and its place is only rough.", "r²SCAN misplaces the f levels of La, so the transitions from or to them are unreliable.", "The lowest plasmon is taken as the first energy at which ε₁ rises through zero with an ε₂ under 2, or under 5 if that zero is sharp. The strongest peak of energy loss can lie far higher. Over 8 eV ε₁ often grazes zero, so the plasmon can be many eV wide, and another zero could have counted. Its energy hasn't been tested against measurement."], "caution": "The crystal's structure or ground state is in some doubt; see the notes after the results.", "values": {"unscreened_plasma_energy_of_free_electrons_eV": 4.43, "least_unscreened_plasma_energy_over_polarisations_eV": 3.95, "polarisation_of_plasmon_and_onset": "across c", "lowest_plasmon_eV": 13.53, "interband_onset_eV": null, "reflectance_percent": {"450 nm": 62, "550 nm": 59, "633 nm": 61, "650 nm": 61}, "permittivity_at_633_nm": {"ε1": -3.6, "ε2": 27}, "dip_in_reflectance": {"wavelength_nm": 500, "reflectance_percent": 59}, "interband_ε2": {"0.5 eV": 82, "0.75 eV": 67, "1 eV": 48, "1.25 eV": 36, "1.5 eV": 31, "2 eV": 26, "3 eV": 21, "5 eV": 6.4}, "plasmonic_quality_−ε1/ε2_at_633_nm": 0.14, "colour_CIELAB": {"L*": 81, "a*": 2, "b*": -2, "C*": 3}, "sunlight_absorbed_by_an_opaque_piece_percent": 35, "daylight_through_a_10_nm_film_percent": 17, "width_of_hyperbolic_range_eV": 0.0, "absorption_of_a_small_sphere_in_water_um2_per_um3": {"400 to 700 nm": 11, "700 to 1350 nm": 4.0}, "mean_interband_ε2_from_800_to_2500_nm": 51}, "structure": {"origin_choice": 2, "cell": {"a": 4.418, "c": 10.545}, "sites": [["La", "2c", 0.25, 0.25, 0.2444], ["Ga", "2a", 0.75, 0.25, 0], ["Ga", "2c", 0.25, 0.25, 0.6333], ["Al", "2b", 0.75, 0.25, 0.5], ["Al", "2c", 0.25, 0.25, 0.8724]], "relaxed_in": "r²SCAN", "starting_structure": "a calculated one from the Alexandria database"}, "ground_state": {"method": "r²SCAN", "program": "dft", "energy_above_hull_meV_per_atom": 45, "magnetic_order": "none"}, "notes_on_the_results": {"notes": ["The free electrons' plasma energy is 4.43 eV (4.6 across c and 3.9 along c). The plasmon is given for light polarised across c, where the crystal conducts best. With the transitions between bands, the lowest plasmon lies at 13.53 eV, where that polarisation's ε₁ rises through zero and ε₂, with the free electrons' part, is 0.14.", "For light polarised across c, the ε₂ of the transitions between bands is already over 1 at 0.3 eV, the lowest energy that is looked at, so no onset is given. A clear window, in which it stays under 1 just above the plasmon, is looked for only where the plasmon lies under 5 eV.", "At 633 nm, by axis, ε is −6.0 + 26i across c and 1.3 + 27i along c. Depending on the polarisation, it reflects 62% across c and 58% along c, a contrast of 5 points by the unrounded values.", "The absorption of a small sphere of it in water has no strong, clear peak between 0.5 and 5 eV, but rises to 75 μm² per μm³ by 5 eV. The sphere's plasmon needs ε₁ near −3.5 and a small ε₂.", "From 1.42 eV to 2.24 eV, ε₁ is negative for one polarisation and positive for another. But to count as hyperbolic it has to be larger in size than ε₂ in both, and no such range is 0.05 eV wide. Within that stretch it comes nearest at 1.68 eV, where ε is −6.2 + 32i across c and 2.2 + 28i along c.", "The remaining notes are on the crystal's structure and ground state.", "The crystal lies 45 meV per atom above another structure of this formula, one from the Materials Project in space group I4/mmm."]}, "run_times": {"this_property": ["r²SCAN single point with independent-particle optics (10 atoms, 294 k-points, 147-point k-mesh for the optics, 128 bands, k·p interpolation between the k-points): 1.9 min on 4 vCPUs (Intel Xeon)."]}}